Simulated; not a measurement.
{"formula": "RuSe2", "space_group": "Pa-3", "property": "large polarons", "method": {"name": "r²SCAN, by Fröhlich's model and Feynman's solution of it, from the band masses, the Born charges and the vibrations at Γ", "program": "dft", "known_error": "In our tests on six simple semiconductors and halides, the electrons' coupling lay within 20% of the value that follows from measurements in five (listed by Devreese, arXiv:cond-mat/0004497) and was half of it in CuCl (whose measured phonon we took from memory), and holes, edges of d or f bands and compounds of Pb, Bi or Po weren't tested."}, "notes": ["Spin–orbit coupling is left out. Where an edge is made of the levels of Se, other than s levels, it can change that carrier's mass severalfold, and the other values change with the mass.", "Masses are in electron masses, at the polar phonons' energy from each band edge, and α is the Fröhlich coupling. The model leaves out short-range forces, which can trap a carrier whatever its α.", "Here k is in the reciprocal vectors of the cell that is given."], "caution": "Some of these results are doubtful; see the notes after them.", "structure": {"cell": {"a": 5.971}, "sites": [["Ru", "4a", 0, 0, 0], ["Se", "8c", 0.3803, 0.3803, 0.3803]], "relaxed_in": "r²SCAN", "starting_structure": "a measured one from the Crystallography Open Database"}, "values": {"electron_frohlich_coupling": 0.143, "electron_polaron_binding_meV": 5.1, "electron_polaron_mass_m_e": 0.34, "hole_frohlich_coupling": 0.281, "hole_polaron_binding_meV": 10, "hole_polaron_mass_m_e": 1.6, "mean_longitudinal_polar_phonon_meV": 36}, "ground_state": {"method": "r²SCAN", "program": "dft", "energy_above_hull_meV_per_atom": 0, "magnetic_order": "none"}, "notes_on_the_results": {"notes": ["ε∞ is 16.37 and ε₀ is 20.8, and 1/ε∞ − 1/ε₀, as a mean over directions, is 0.0129. The longitudinal polar modes that screen most lie between 25 and 38 meV.", "Electrons, at Γ: the conductivity mass is 0.33, and α uses ⟨√m⟩² = 0.32. Summed over the polar modes, α is 0.14, and with a mean phonon of 36 meV the length √(ħ/2mω) is 18.3 Å. The polaron is bound by 5.1 meV, and its mass is 0.34.", "Holes, at a point near k = (0.41, 0, 0): the conductivity mass is 1.5, and α uses ⟨√m⟩² = 1.2. Summed over the polar modes, α is 0.28, and with a mean phonon of 36 meV the length √(ħ/2mω) is 9.3 Å. The polaron is bound by 10.0 meV, and its mass is 1.6.", "Each band within 0.12 eV of an edge is calculated out to 0.4 Å⁻¹ from it, and interpolated smoothly between the calculated directions. The conductivity mass is from the carriers' mean squared speed in those bands, by Boltzmann's weights. Their kT is set to two fifths of the phonons' energy, so that a parabolic band's current would be carried at that energy.", "For the coupling and the range of masses, a band is taken as a parabola in each direction, which understates α and the polaron's mass where it flattens further out. Where it doesn't reach the phonons' energy, the parabola is fitted where it comes nearest to that, and is rough. In the coupling, a split-off band counts by its Boltzmann factor at 300 K, or is left out if it's over 0.04 eV away and flat in some direction. A polaron's mass is the conductivity mass times the factor that Feynman's whole solution gives for the ellipsoid that best fits its band.", "With so narrow a calculated gap, ε∞ and a light band's mass can be far off, and the polarons' values with them.", "The remaining notes are on the crystal's structure and ground state.", "At its size, the gap in r²SCAN is typically 20 to 40% too narrow, by our tests, and can be under half the real one."]}, "run_times": {"this_property": ["r²SCAN DFPT Γ-point phonons, permittivity and Born charges with their ground state (12 atoms, 108 k-points, 108-point k-mesh for the density and further k-points of its own for the field's response): 57 s on 16 vCPUs (AMD EPYC).", "r²SCAN single point with band energies, 2 runs (12 atoms, 108 k-points): 6 s (bands at 1 k-point) and 11 s (bands at 56 k-points) on 4 vCPUs.", "r²SCAN single point with band energies (12 atoms, 108 k-points, bands at 99 k-points): 8 s on 16 vCPUs (Intel Xeon).", "Together these used 18 vCPU-minutes."]}}